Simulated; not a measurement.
{"formula": "Y2Ir2Ga", "space_group": "C2/c", "property": "Mössbauer parameters", "of": {"nucleus": "193Ir"}, "method": {"name": "r²SCAN", "program": "dft", "known_error": "These runs use's own PAW data, which differ from the ground state's."}, "notes": ["Spin–orbit coupling is left out, which can move the gradients at and beside Ir. In our tests it moved some heavy elements' by next to nothing, and Bi's in Bi₂Se₃ by over half.", "Where the asymmetry is near 1, the signs and Vzz's axis say little."], "values": {"sites": {"Ir": {"isomer_shift_mm_per_s": 1.45, "quadrupole_splitting_mm_per_s": -5.65, "Vzz_1e21_V_per_m2": -32.8, "asymmetry": 0.85, "Vzz_axis": "towards a neighbouring Ir"}}}, "structure": {"cell": {"a": 10.004, "b": 5.429, "c": 7.692, "beta": 104.06}, "sites": [["Y", "8f", 0.1452, 0.151, 0.1478], ["Ir", "8f", 0.1353, 0.3541, 0.5084], ["Ga", "4e", 0, 0.6305, 0.25]], "relaxed_in": "r²SCAN", "starting_structure": "a calculated one from the Alexandria database"}, "ground_state": {"method": "r²SCAN", "program": "dft", "energy_above_hull_meV_per_atom": 0, "magnetic_order": "none"}, "notes_on_the_results": {"notes": ["The parameters are for atoms at rest. Velocities are for the γ ray of 73 keV. The splitting has the sign of eQVzz, for the ground level's tabulated quadrupole moment Q of +751 mb (Stone, IAEA, INDC(NDS)-0833, 2021).", "By Löwdin's projections in the DFT code, Ir's d orbitals hold 8.13 electrons, and dxy + dx²−y² − (dxz + dyz)/2 − dz² is +0.17, with z along the axis of Vzz. These counts move charge from anions to cations, so they compare only between sites with like neighbours, and to about 0.03 electron. A positive imbalance makes Vzz more positive, but uneven p orbitals, which aren't counted, often outweigh it.", "The isomer shift is against Ir metal, from the density at the nucleus by a straight line that is fitted to the measured shifts of 7 sites. So few sites make the known error itself unsure, and five of them are complex ions, which we calculated in salts of our own choice."]}, "run_times": {"this_property": ["r²SCAN single point with electric field gradients (10 atoms, 1,920 k-points): 43 s on 16 vCPUs (Intel Xeon).", "r²SCAN single point with electric field gradients on a coarser k-mesh as a check (10 atoms, 1,008 k-points): 2.2 min on 4 vCPUs (Intel Xeon).", "r²SCAN single point (10 atoms, 480 k-points): 16 s on 16 vCPUs (AMD EPYC).", "Together these used 25 vCPU-minutes."]}}